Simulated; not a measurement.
{"formula": "Ag2S", "space_group": "Cmcm", "property": "effective masses", "method": {"name": "r²SCAN without spin–orbit coupling or phonons, as the bare bands' conductivity masses, averaged over each edge's carriers at 300 K", "program": "The DFT code and BoltzTraP2 26.3.1", "known_error": "In our tests against HSE06 with spin–orbit coupling, r²SCAN's mean masses were 8% off for the electrons of 12 semiconductors and 13% off for the holes of nine, which were mostly too light."}, "notes": ["A carrier's mass is the harmonic mean over directions.", "The distance to the next band is the least at one k-point, among the states within 0.1 eV of the edge.", "Coordinates of k are in the reciprocal axes of the conventional cell.", "The remaining notes are on the crystal's structure and ground state.", "r²SCAN puts Cu's and Ag's filled d levels too high, so such a compound's gap is typically 0.6 to 1.1 eV too narrow, and can close."], "caution": "The crystal's structure or ground state is in some doubt; see the notes after the results.", "structure": {"cell": {"a": 4.76, "b": 6.963, "c": 7.379}, "sites": [["Ag", "4a", 0, 0, 0], ["Ag", "4c", 0, 0.387, 0.25], ["S", "4c", 0, 0.7751, 0.25]], "relaxed_in": "r²SCAN", "starting_structure": "a measured one from the Crystallography Open Database"}, "values": {"electron_mass_mₑ": 0.32, "electron_masses_by_direction_mₑ": {"along a": 0.18, "along c": 0.5, "along b": 0.53}, "electron_density_of_states_mass_mₑ": 0.52, "effective_density_of_conduction_states_at_300_K_per_cm3": 9.3e+18, "conduction_bottom_at": "near k = (0, 0.09, 0)", "distance_to_the_next_conduction_band_eV": 0.13, "hole_mass_mₑ": 0.62, "hole_masses_by_direction_mₑ": {"along b": 0.29, "along a": 1.0, "along c": 2.8}, "hole_density_of_states_mass_mₑ": 3.2, "effective_density_of_valence_states_at_300_K_per_cm3": 1.4e+20, "valence_top_at": "zone-boundary point k = (0.5, 0.5, 0)", "distance_to_the_next_valence_band_eV": 0.24}, "measured": ["Measured on Ag2S (β): electron mass 0.23 m_e.", "Measured on Ag2S (P21/c): electron mass 0.2 m_e (300 K).", "Measured on Ag2S (P21/c): electron mass 0.45 m_e.", "Measured on Ag2S (α, acanthite, P21/c): hole mass 1.096 m_e (polycrystal).", "Measured on Ag2S (α, monoclinic, P21/c): hole mass 7.8 m_e (density-of-states).", "Measured on Ag2S (β): hole mass 0.23 m_e."], "ground_state": {"method": "r²SCAN", "program": "dft", "energy_above_hull_meV_per_atom": 0, "magnetic_order": "none"}, "notes_on_the_results": {"notes": ["The remaining notes are on the crystal's structure and ground state.", "Its volume ends 8% larger than in the measured structure from which it began, which is beyond the usual error.", "The crystal's relaxation began in space group P2_1/c with 12 atoms in the primitive cell, and ended within 0.03 Å of the higher symmetry of space group Cmcm.", "Only estimates put some other structures of this formula higher, so one may still be lower. They rest partly on a stored DFT result in the DFT code's r²SCAN+rVV10, shifted by a fit to the scale of the DFT code's r²SCAN, and partly on a structure that a learned potential relaxed, and DFT didn't."]}, "run_times": {"this_property": ["r²SCAN single point with band energies, 3 runs (6 atoms, 96 k-points): from 6 s (bands at 93 k-points) to 22 s (bands at 286 k-points) on 4 vCPUs, summing to 40 s.", "r²SCAN single point with band energies, 2 runs (6 atoms, 96 k-points, bands at 320 k-points): 5 to 10 s each on 16 vCPUs.", "BoltzTraP2, band interpolation and Boltzmann transport (6 atoms, 6 bands, 594 irreducible k-points): 8 s on 4 vCPUs (AMD EPYC).", "Together these used 7.2 vCPU-minutes."]}}